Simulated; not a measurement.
{"formula": "Y2Mn5Co12", "space_group": "R-3m", "property": "plasma frequency and Fermi velocity", "method": {"name": "r²SCAN", "program": "The DFT code and BoltzTraP2 26.3.1", "known_error": "In our tests on 28 metals, its plasma frequencies missed the measured ones by 13% in the median and were mostly too high, most of all in the magnets Fe and FeSn, at 1.7 and 2.6 times the measured."}, "notes": ["The sums over the Fermi surface are at 300 K, without spin–orbit coupling. The plasma frequency is Drude's, unscreened. All electrons are taken to have one mean free path λ, which isn't calculated. Correlations that make electrons heavier are left out.", "These are the figures of the magnetic order that is given, and can change much with that order.", "The remaining notes are on the crystal's structure and ground state.", "r²SCAN puts the magnetic metals Cr, Fe and Co too low in energy beside many of their compounds, so one that has been made can seem unstable, most of all where that element is among its competing phases.", "r²SCAN can give a metal moments that are too large, or that the real one lacks, and can choose the wrong order."], "caution": "Some of these results are doubtful; see the notes after them.", "values": {"plasma_frequency_eV": 2.91, "rms_fermi_velocity_1e5_m_per_s": 3.26, "resistivity_times_mean_free_path_1e-16_ohm_m2": 24.5, "lowest_plasma_frequency_eV": 2.79, "highest_plasma_frequency_eV": 3.15, "resistivity_times_mean_free_path_along_best_axis_1e-16_ohm_m2": 21.4, "resistivity_times_mean_free_path_along_worst_axis_1e-16_ohm_m2": 26.5, "spin_polarisation_of_current_percent": 81}, "structure": {"cell": {"a": 8.464, "c": 12.39}, "sites": [["Y", "6c", 0, 0, 0.3419], ["Mn", "6c", 0, 0, 0.1001], ["Mn", "9d", 0.5, 0, 0.5], ["Co", "18f", 0.2879, 0, 0], ["Co", "18h", 0.1696, 0.8304, 0.1723]], "relaxed_in": "r²SCAN", "starting_structure": "a calculated one from the Materials Project"}, "ground_state": {"method": "r²SCAN", "program": "dft", "energy_above_hull_meV_per_atom": 110, "magnetic_order": "ferromagnetic"}, "notes_on_the_results": {"notes": ["The plasma frequency is 2.79 eV in the ab plane and 3.15 along c, with a root mean square of 2.91.", "The resistivity times λ is 26.5 × 10⁻¹⁶ Ω m² in the ab plane and 21.4 along c, with a harmonic mean of 24.5.", "The mean plasma frequency is 2.77 eV for the majority spin and 0.90 eV for the minority spin, which add in squares. In these sums the two spins have 0.15 and 0.26 states per eV and atom, with root-mean-square velocities of 5.11 and 1.27 × 10⁵ m/s. With one relaxation time, the current's spin polarisation is 81%, in favour of the majority spin.", "A check of the slopes at some points suggests that the interpolation makes the plasma frequency about 3% too low."]}, "run_times": {"this_property": ["r²SCAN single point with band energies, 121 runs (19 atoms, 400 k-points, spin-polarised): from 43 s (bands at 100 k-points) to 2.0 min (bands at 221 k-points) on 16 vCPUs (AMD EPYC), summing to 2.4 h.", "BoltzTraP2, band interpolation and Boltzmann transport, 5 runs (19 atoms): from 6 s (21 bands, 50 irreducible k-points) to 29 s (21 bands, 1,794 irreducible k-points) on 4 vCPUs, summing to 61 s.", "BoltzTraP2, band interpolation and Boltzmann transport, 2 runs (19 atoms, 21 bands): 1.7 min (4,879 irreducible k-points) and 27 min (16,243 irreducible k-points) on 32 vCPUs.", "Together these used 55 vCPU-hours."]}}